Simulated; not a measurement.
{"formula": "In2Se3", "space_group": "Cc", "property": "point defect", "of": {"defect": "N on Se's site", "site": ["Se", "4a", 0.138, 0.2669, 0.8956]}, "method": {"name": "HSE06 supercell at one k-point, with the atoms held where r²SCAN+rVV10 left them after a search in PBEsol, and corrected for its size", "program": "VASP 6.6.1, with our DFT code for the band gap and the permittivities, and pydefect 0.10.1 for the correction", "known_error": "Only two deep acceptors' levels were checked, which were 0.06 and 0.13 eV deeper than measured; it binds localised holes less deeply than our study in r²SCAN, by up to 2 eV in the widest gaps."}, "notes": ["Only the nearest neighbours are listed, so longer bonds may be left out."], "caution": "The crystal's structure or ground state is in some doubt; see the notes after the results.", "structure": {"cell": {"a": 7.093, "b": 12.275, "c": 7.077, "beta": 109.23}, "sites": [["In", "4a", 0, 0.0847, 0], ["In", "4a", 0.0281, 0.2558, 0.5036], ["Se", "4a", 0.1249, 0.4243, 0.3517], ["Se", "4a", 0.138, 0.2669, 0.8956], ["Se", "4a", 0.1781, 0.0801, 0.3912]], "relaxed_in": "r²SCAN+rVV10", "starting_structure": "a calculated one from the Alexandria database"}, "values": {"host_band_gap_eV": 1.48, "stable_charges": [0, -1], "further_charges_may_be_stable": true, "transition_levels": [{"charges": "0/-1", "above_valence_band_eV": 0.41, "below_conduction_band_eV": 1.07}]}, "ground_state": {"method": "r²SCAN+rVV10", "program": "our DFT code", "energy_above_hull_meV_per_atom": 9, "magnetic_order": "none"}, "repeats": [{"of": "the study of a defect in HSE06", "report": ["Our DFT code repeated one HSE06 run for each charge that counts, on the structure that was picked from VASP's runs, with its own PAW files. Counting from the valence-band top, it has (0/−1) at 0.40 eV (0.41 eV). VASP's values are in brackets. The gap, the step from the supercell's k-point to the true valence-band top and the permittivity weren't repeated. Our DFT code's orbitals weren't examined, so VASP's runs decide which states count.", "VASP finds no donor level, and the states that our DFT code repeated give none."], "run_times": {"this_calculation": ["Our DFT code, HSE06 single point, 4 runs (50 atoms, 1 k-point): from 83 s (charged cell) to 5.6 min (spin-polarised) on 16 vCPUs (Intel Xeon), summing to 11 min.", "pydefect, finite-size charge corrections, 2 runs: 2 s each on 4 vCPUs (Intel Xeon).", "Our DFT code, r²SCAN+rVV10 single point with band energies (10 atoms, 4×4×4 k-mesh, bands at 26 k-points): 40 s on 4 vCPUs (Intel Xeon).", "Together these used 3.1 vCPU-hours."]}}], "notes_on_the_results": {"notes": ["Charges from +1 to −1 were calculated, in a supercell of 50 atoms whose images lie 11.6 Å apart. There, at one mean-value k-point, away from Γ, VASP relaxed twelve defect structures with PBEsol, and then, with r²SCAN+rVV10, the best at each charge that the defect held. A relaxation stops, often at its first step in the second functional, once it is predicted to gain under 4 meV more in the first or 8 meV in the second, and that gain is counted. One that runs out of steps may have up to 50 meV left. The size correction (after Kumagai and Oba) uses a static permittivity of 9.7 to 13.5 by axis. Of three sites it is on the one that is lowest at a charge of −1, by 0.02 and 1.10 eV in PBEsol. Its other charges were started only there, and on another site its levels may differ.", "VASP then ran HSE06 on four of the defect's structures and on the perfect cell, with the atoms held. Those are the states that were stable in r²SCAN or might become so, and the hybrid hasn't tested any other charge. The valence-band top is the perfect cell's highest level, moved by r²SCAN's step from its k-point to the true top, and the gap of 1.5 eV is HSE06's by our DFT code.", "As the Fermi level rises through the gap, the defect's charge goes from 0 to −1. (0/−1) lies 0.41 eV above the valence-band top and 1.07 eV below the conduction-band bottom. No positive state was found to be stable in the gap (but no starting structure put a second hole into the first one's distortion).", "Counting from the valence-band top, the study from r²SCAN+rVV10's energies, in the same gap, has (0/−1) at 0.38 eV. That study's energy at a charge of 0 isn't plain r²SCAN's, whose self-interaction tends to spread a carrier. The trapped hole's energy is taken from its orbital, as calculated in the same structure without that carrier.", "At a charge of −1, it has 3 In at 2.10 Å, where Se had 3 In at 2.63 Å, and lies 0.5 Å off the site. At a charge of 0, with one unpaired electron and 80% of the atoms' spin on one N, it has 3 In at 2.16 Å, where Se had 3 In at 2.63 Å, and lies 0.8 Å off the site.", "With self-interaction taken out, the study in r²SCAN traps a hole 0.38 eV from the valence-band top, at a charge of 0. Methods can differ by half an eV or more on such a carrier, even on one structure.", "The remaining notes are on the crystal's structure and ground state.", "The crystal lies 9 meV per atom above another structure of this formula, one built by analogy with a form of In₂S₃, in space group I4_1/amd.", "At its size, the gap in r²SCAN+rVV10 is typically 20 to 40% too narrow, by our tests, and can be under half the real one."]}, "run_times": {"this_property": ["Our DFT code, r²SCAN single point, 2 runs (10 atoms): 14 s (36 k-points) and 36 s (135 k-points) on 4 vCPUs (AMD EPYC).", "Our DFT code, r²SCAN single point with band energies, 2 runs (10 atoms, 36 k-points): 15 s (bands at 5 k-points) and 38 s (bands at 64 k-points) on 4 vCPUs (AMD EPYC).", "Our DFT code, HSE06 single point (10 atoms, 4×4×4 k-mesh): 2.8 min on 16 vCPUs (AMD EPYC).", "Our DFT code, r²SCAN single point with band energies (10 atoms, 4×4×4 k-mesh, bands at 4 k-points): 24 s on 4 vCPUs (AMD EPYC).", "Our DFT code, r²SCAN DFPT Γ-point phonons, permittivity and Born charges with their ground state (10 atoms, 100 k-points, further k-points of its own for the field's response): 2.2 min on 16 vCPUs (AMD EPYC).", "pydefect, finite-size charge corrections, 20 runs: 1 to 3 s each on 4 vCPUs, summing to 49 s.", "Its runs, timed or not, include those on the perfect crystal, and the semilocal search for the defect's structures."]}}